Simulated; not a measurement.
{"formula": "MgRhZn2", "space_group": "P4/mmm", "property": "optical response and colour of a metal", "method": {"name": "r²SCAN", "program": "dft", "known_error": "In our tests on 21 metals, its reflectance near 633 nm missed the measured one by 4 percentage points in the median, but by 19 to 28 in copper, TiN and AuAl₂, and in an earlier test by 38 in VN."}, "notes": ["The spectrum is that of independent particles, without local fields or spin–orbit coupling. The free electrons' damping isn't calculated, but taken as 0.1 eV. The transitions between bands are smeared by 0.1 eV, and their lifetimes, which would smooth peaks and dips, are left out.", "A reflectance is a flat surface's at normal incidence, and the colour is that of its mirror reflection in daylight. They and ε are means over polarisations. The film is free-standing and has that mean ε, and the sunlight is AM1.5G. The sphere is far smaller than the wavelength, and a value for a range is a mean over photon energy. The dip is the lowest clear local minimum from 390 to 750 nm, and its place is only rough.", "The lowest plasmon is taken as the first energy at which ε₁ rises through zero with an ε₂ under 2, or under 5 if that zero is sharp. The strongest peak of energy loss can lie far higher. Over 8 eV ε₁ often grazes zero, so the plasmon can be many eV wide, and another zero could have counted. Its energy hasn't been tested against measurement."], "caution": "The crystal's structure or ground state is in some doubt; see the notes after the results.", "structure": {"cell": {"a": 3.837, "c": 3.898}, "sites": [["Mg", "1a", 0, 0, 0], ["Rh", "1c", 0.5, 0.5, 0], ["Zn", "2e", 0, 0.5, 0.5]], "relaxed_in": "r²SCAN", "starting_structure": "a calculated one from the Alexandria database"}, "values": {"unscreened_plasma_energy_of_free_electrons_eV": 6.67, "least_unscreened_plasma_energy_over_polarisations_eV": 6.08, "polarisation_of_plasmon_and_onset": "across c", "lowest_plasmon_eV": 15.16, "interband_onset_eV": null, "reflectance_percent": {"450 nm": 39, "550 nm": 40, "633 nm": 58, "650 nm": 62}, "permittivity_at_633_nm": {"ε1": -5.3, "ε2": 6.9}, "dip_in_reflectance": {"wavelength_nm": 450, "reflectance_percent": 39}, "interband_ε2": {"0.5 eV": 47, "0.75 eV": 30, "1 eV": 22, "1.25 eV": 14, "1.5 eV": 8.4, "2 eV": 6.3, "3 eV": 11, "5 eV": 6.6}, "plasmonic_quality_−ε1/ε2_at_633_nm": 0.77, "colour_CIELAB": {"L*": 72, "a*": 9, "b*": 4, "C*": 10}, "sunlight_absorbed_by_an_opaque_piece_percent": 33, "daylight_through_a_10_nm_film_percent": 45, "width_of_hyperbolic_range_eV": 0.0, "absorption_of_a_small_sphere_in_water_um2_per_um3": {"400 to 700 nm": 23, "700 to 1350 nm": 4.7}, "mean_interband_ε2_from_800_to_2500_nm": 22}, "ground_state": {"method": "r²SCAN", "program": "dft", "energy_above_hull_meV_per_atom": 55, "magnetic_order": "none"}, "notes_on_the_results": {"notes": ["The free electrons' plasma energy is 6.67 eV (6.9 across c and 6.1 along c). The plasmon is given for light polarised across c, where the crystal conducts best. That polarisation's ε₁ first rises through zero at 2.54 eV, but with an ε₂ of 9.8 that is too damped to count as a plasmon. The lowest zero that is sharp, or has little loss, is the plasmon at 15.16 eV.", "Up to 8 eV, the mean ε₂ of the transitions between bands has a local peak of 16 at 3.4 eV. For light polarised across c, the ε₂ of the transitions between bands is already over 1 at 0.3 eV, the lowest energy that is looked at, so no onset is given. A clear window, in which it stays under 1 just above the plasmon, is looked for only where the plasmon lies under 5 eV.", "At 633 nm, by axis, ε is −6.9 + 6.3i across c and −2.1 + 7.9i along c. Depending on the polarisation, it reflects 65% across c and 45% along c, a contrast of 20 points.", "Between 0.5 and 5 eV, a small sphere of it in water absorbs with its most prominent peak at 2.07 eV, where its cross-section for each volume is 30 μm² per μm³ and ε is −4.2 + 6.6i for the polarisation that absorbs most. By 5 eV that cross-section has risen further, to 81. The sphere's plasmon needs ε₁ near −3.5 and a small ε₂.", "From 2.08 eV to 2.53 eV, ε₁ is negative for one polarisation and positive for another. But to count as hyperbolic it has to be larger in size than ε₂ in both, and no such range is 0.05 eV wide. Within that stretch it comes nearest at 2.19 eV, where ε is −1.9 + 7.5i across c and 2.0 + 8.7i along c.", "The remaining notes are on the crystal's structure and ground state.", "Another structure of this formula, one from Alexandria in space group I4/mmm, lies 37 meV per atom below the crystal."]}, "run_times": {"this_property": ["r²SCAN single point with independent-particle optics (4 atoms, 1,008 k-points, 252-point k-mesh for the optics, 51 bands, k·p interpolation between the k-points): 14 s on 4 vCPUs (AMD EPYC)."]}}